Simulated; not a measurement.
{"formula": "CaPt2ZnAl", "space_group": "I-4m2", "property": "relaxed structure and formation energy", "method": {"name": "r²SCAN", "program": "our DFT code", "known_error": "On alloys and other crystals with few anions or none in our tests, it missed measured formation enthalpies by 0.05 eV per atom and volumes by 1.5% on average. Its competing phases and elements may have used any of our builds. Put on one zero, their energies agreed within 0.13 meV per atom in nine of ten, but about one magnetic run in fifty ended in another state."}, "notes": ["A learned potential took the relaxation's first steps, and DFT finished it. No distortion of lower symmetry was looked for, except any that an order of spins or orbitals brings, so the crystal may be unstable against one.", "The values with spin–orbit coupling rest on a further run, with no atom moved. All the others leave it out. In our tests on six compounds, our DFT code and VASP differed by 0.01 eV per atom on average in the coupling's effect on the formation energy.", "The hull is built from a list of measured and predicted phases of these elements, in the same method. Most of those were relaxed by a learned potential and then loosely by DFT, which in a few left the potential's cell as it was.", "In our tests the cohesive energies of 22 transition metals missed by 0.4 eV per atom on average, and a compound carries its elements' errors in proportion.", "The states at the Fermi level are averaged over about 0.1 eV.", "The formation energy is relative to fcc Ca, fcc Pt, hcp Zn and fcc Al.", "Our list of phases has no other structure of this formula, so none was compared."], "values": {"formation_energy_eV_per_atom": -0.928, "energy_above_hull_meV_per_atom": 35, "cohesive_energy_eV_per_atom": 4.63, "band_gap_eV": 0.0, "states_at_fermi_level_per_eV_per_atom": 0.35, "unenhanced_sommerfeld_coefficient_mJ_per_K2_per_mol_of_atoms": 0.81, "density_g_per_cm3": 9.34, "volume_Å3_per_atom": 18.59, "magnetic_order": "none", "formation_energy_with_spin_orbit_eV_per_atom": -0.902, "band_gap_with_spin_orbit_eV": 0.0, "states_at_fermi_level_with_spin_orbit_per_eV_per_atom": 0.34, "dimensions_of_bonding": 3, "is_polar": false, "nearest_neighbours_Å": {"Pt–Al": 2.53, "Pt–Zn": 2.53, "Ca–Pt": 3.14}, "neighbours": {"Ca": "8 Pt at 3.14 Å, 4 Zn at 3.50 Å and 4 Al at 3.50 Å", "Pt": "2 Zn at 2.53 Å, 2 Al at 2.53 Å, 1 Pt at 2.66 Å and 4 Ca at 3.14 Å", "Zn": "4 Pt at 2.53 Å, 4 Al at 2.85 Å and 4 Ca at 3.50 Å", "Al": "4 Pt at 2.53 Å, 4 Zn at 2.85 Å and 4 Ca at 3.50 Å"}, "lowest_mixture_of_other_formulas": [{"formula": "CaPt2Zn3", "space_group": "P6/mmm", "share_of_atoms": 0.4, "formation_energy_eV_per_atom": -0.729, "structure_is_by_analogy": true}, {"formula": "CaPt2Al2", "space_group": "I4/mmm", "share_of_atoms": 0.333, "formation_energy_eV_per_atom": -1.108, "structure_is_from": "OQMD"}, {"formula": "CaPt2Al", "space_group": "R-3m", "share_of_atoms": 0.267, "formation_energy_eV_per_atom": -1.134, "structure_is_from": "our own calculations"}], "energy_above_that_mixture_meV_per_atom": 35}, "structure": {"cell": {"a": 4.024, "c": 11.48}, "sites": [["Ca", "2a", 0, 0, 0], ["Pt", "4e", 0, 0, 0.384], ["Zn", "2c", 0, 0.5, 0.25], ["Al", "2d", 0, 0.5, 0.75]], "relaxed_in": "r²SCAN", "before_relaxation": {"source": "a calculated one from the Alexandria database", "space_group": "I-4m2", "cell": {"a": 4.055, "c": 11.588}, "sites": [["Ca", "2a", 0, 0, 0], ["Pt", "4e", 0, 0, 0.3844], ["Zn", "2c", 0, 0.5, 0.25], ["Al", "2d", 0, 0.5, 0.75]]}}, "notes_on_the_results": {"notes": ["No lower state came from starting with parallel spins."]}, "run_times": {"relaxation_and_ground_state": ["The learned potential PET-MAD, first guess at the structure, which DFT may not use (5 atoms): 16 s on 4 vCPUs (AMD EPYC).", "Our DFT code, r²SCAN single point, 5 runs (5 atoms): from 8 s (100 k-points, spin-polarised) to 15 s (864 k-points) on 4 vCPUs (AMD EPYC), summing to 53 s.", "Our DFT code, r²SCAN relaxation, 2 runs (5 atoms): 15 s (400 k-points, 6 steps) and 23 s (864 k-points, 5 steps) on 4 vCPUs.", "Our DFT code, r²SCAN single point with band energies (5 atoms, 512 k-points, bands at 187 k-points): 20 s on 4 vCPUs (Intel Xeon).", "Our DFT code, r²SCAN single point with density of states (5 atoms, 243 k-points, 1,944-point k-mesh for the density of states): 19 s on 4 vCPUs (AMD EPYC).", "Our DFT code, r²SCAN+SOC single point with density of states (5 atoms, 243 k-points, 1,944-point k-mesh for the density of states): 16 s on 16 vCPUs (AMD EPYC).", "Together these used 14 vCPU-minutes."]}}